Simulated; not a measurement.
{"material": "amorphous SiO₂/largely crystalline HfO₂ with an oxide layer of Sr, at 10.9×10¹⁴ cations/cm²", "family": "thinner and thicker dipole layers between amorphous silica and largely crystalline hafnia", "design": {"dopant": "Sr", "codopant": null, "share": 50, "cations": 12}, "added_cations_1e14_per_cm2": {"Sr": 10.88}, "method": "Learned potentials made this structure. NEP89 quenched the two films, and PET-MAD relaxed them, and then, with every mass set to 25 u, melted the middle of the stack at 5000 K, held it at 3200 K for 4.5 ps, cooled it to 1400 K in 9 ps and then to 100 K, and relaxed it. r²SCAN at 500 eV (PAW, Γ point, dipole correction) then relaxed it for up to 12 steps, towards 0.12 eV/Å. Atoms tagged 0 stayed where the potentials put them, and those tagged 2 moved as one body. The undoped stacks' and crystalline oxides' values were calculated beforehand in the DFT code, with the same PAW files. A threshold shift is the vacuum step of a blank, which is the same stack with a layer of HfO₂, less this stack's. The blank's layer has as many cations as this one. What HSE06 adds to the blank is taken from a blank with eight. No cell was tested for whether bonds still join the silica to the hafnia.", "check_against_measurements": "At this dose the method failed its check. With La, Al and Y, mean shifts from the blank were 0.37 V off, where predicting no shift gives 0.29, though the three came out in the measured order. From the stack with no layer, which wasn't the check's zero, they were 0.20 V off. The measured values were interpolated or scaled from other doses, and the other elements and quantities are unchecked at this one. Measured with Sr alone, in other stacks: the most negative of five caps of unknown dose (Kirsch et al., Applied Physics Letters, 2008), whose shifts were 0.25 to 0.6 V in size (Sivasubramani et al., VLSI Symposium 2007).", "limits": "There is no silicon channel, gate metal or fixed charge, and the layer was put at the interface by hand. The potentials have no explicit long-range electrostatics. PET-MAD's energies favour large dipoles more than r²SCAN's do, so it probably exaggerates differences between layers. The slab's free faces can set its gap. The melt's height is fixed by an assumed volume for each oxide, which the added thickness mostly repeats.", "note": "This is one small glass. Its step scatters from glass to glass by 0.6 to 1.2 V, depending on the layer, so only the mean of many is a prediction. A state's shares are as the DFT code divides it among the atoms, and another division would give other shares.", "zero_of_the_shifts": "The blank only adds HfO₂ to HfO₂, which should shift nothing, yet its vacuum step lies 0.41 ± 0.05 V from that of the stack with no layer, for an unknown cause. So the zero of these shifts is unsure by about that much, and those from the blank were mostly more negative than the measured ones.", "threshold_shift_of_all_cells_V": {"mean": -1.608, "standard_error": 0.092, "cells": 128, "mean_from_the_stack_with_no_layer": -1.198}, "r2SCAN": {"vacuum_step_hafnia_less_silica_eV": 0.816, "slab_gap_eV": 2.859, "highest_filled_state_shares": {"O": 0.94, "Si": 0.0, "Hf": 0.0, "Sr": 0.06}, "lowest_empty_state_shares": {"O": 0.68, "Si": 0.22, "Hf": 0.0, "Sr": 0.1}, "threshold_shift_V": -1.864, "largest_force_left_eV_per_angstrom": 0.094, "dopants": {"Sr": {"effective_coordination_number": 4.95, "oxygen_bond_angstrom": 2.502, "share_of_its_oxygens_on_Si": 0.48, "share_of_its_oxygens_on_Hf": 0.45}}, "Si_O_Si_bridges": 43, "oxygens_on_one_Si": 10, "O_O_bonds": 0}, "structure_from_the_learned_potentials": {"cell_angstrom": [10.5, 10.5, 30.0], "elements": "O O Si O O Si O O O O Si Si O Si O O Si Si Si O Si O O O Si Si O O O O Si Si O O O O Si O O O O O Si O Si Si O Si O O O O Si O O O O O O O O Si O Si Si Si O O Si O O O O O Hf O O O O O O Hf Hf Hf Hf O Hf Hf O O O O O O O Hf O Hf O O O O O O Hf O Hf Hf O O Hf O Hf O O O O O Hf Hf Hf O O Hf O O O Hf O O O Hf Hf O O Hf O O O O Hf Hf O O O Sr Sr Sr Sr O O Sr Sr O O Sr O O Sr O O O O Sr Sr O Sr Sr", "tags": "100111001101111001110010100101000110100000010100001100010110011111110101211221212111122111112222212112211222112221221111111122221112212212112222111111111111111111111111", "positions_angstrom": [[8.155, 8.117, 12.456], [4.109, 6.675, 7.208], [1.584, 4.051, 7.732], [6.476, 2.78, 13.172], [10.475, 4.072, 11.602], [1.285, 3.837, 12.586], [2.352, 7.379, 5.455], [8.678, 5.124, 7.349], [4.548, 3.103, 9.134], [8.858, 3.649, 9.476], [1.629, 8.667, 6.176], [9.054, 8.081, 13.841], [2.493, 10.233, 12.236], [1.288, 8.176, 9.367], [9.013, 1.856, 11.473], [1.655, 8.47, 7.802], [7.398, 9.168, 8.265], [3.302, 9.965, 10.838], [2.746, 1.167, 13.08], [6.317, 5.303, 13.64], [3.836, 0.393, 6.033], [2.869, 3.189, 7.264], [4.863, 9.463, 11.016], [0.127, 3.354, 7.568], [2.26, 5.328, 10.274], [7.943, 5.652, 5.985], [7.91, 9.407, 5.165], [2.597, 8.742, 10.132], [6.96, 10.434, 7.345], [3.243, 0.881, 10.047], [5.672, 6.67, 7.628], [6.789, 10.482, 5.724], [5.194, 10.15, 5.483], [1.906, 2.346, 12.338], [6.671, 0.339, 12.158], [5.534, 3.272, 6.39], [5.903, 1.271, 13.348], [0.074, 8.82, 5.688], [6.182, 8.06, 8.324], [6.534, 6.389, 6.297], [7.602, 4.289, 5.112], [2.514, 9.981, 5.782], [3.943, 3.288, 6.034], [7.452, 9.619, 9.863], [9.007, 8.393, 5.89], [6.194, 10.362, 10.683], [3.984, 0.674, 7.639], [2.973, 6.073, 6.202], [8.116, 2.613, 7.015], [3.692, 1.853, 5.28], [1.029, 4.058, 14.143], [1.716, 4.128, 9.347], [9.042, 3.619, 7.863], [3.614, 4.779, 5.38], [7.008, 1.477, 5.079], [2.236, 4.974, 11.856], [8.846, 6.849, 5.338], [3.783, 5.606, 9.868], [9.773, 9.552, 14.002], [8.65, 8.45, 7.489], [5.913, 5.393, 8.596], [4.359, 1.488, 9.024], [2.251, 0.866, 14.556], [9.091, 3.345, 11.079], [6.57, 4.246, 12.485], [5.014, 4.565, 9.685], [8.1, 7.502, 15.032], [5.645, 4.359, 11.146], [7.038, 2.917, 5.849], [10.41, 8.671, 9.971], [1.665, 5.462, 6.954], [5.785, 1.006, 9.639], [0.525, 5.979, 24.914], [9.112, 1.43, 18.952], [2.812, 4.216, 20.712], [8.165, 7.72, 22.906], [5.445, 0.725, 23.1], [4.451, 4.245, 19.391], [8.209, 2.468, 24.86], [4.113, 9.504, 21.248], [0.52, 2.479, 24.919], [5.196, 9.485, 19.452], [2.615, 7.676, 20.785], [0.418, 5.912, 18.951], [5.407, 6.065, 19.513], [0.518, 9.482, 24.921], [6.917, 4.22, 24.487], [8.362, 7.629, 20.719], [8.983, 9.546, 21.106], [5.374, 2.376, 17.509], [5.306, 9.415, 17.469], [6.69, 8.122, 19.713], [8.165, 4.217, 22.902], [8.209, 9.465, 24.866], [5.444, 4.225, 23.097], [1.667, 7.73, 24.492], [0.194, 0.727, 23.103], [2.503, 0.574, 20.783], [2.915, 7.736, 22.905], [3.876, 0.684, 19.227], [9.348, 9.778, 17.18], [8.165, 0.716, 22.907], [5.444, 7.728, 23.099], [9.433, 2.482, 21.326], [5.252, 2.318, 19.517], [0.192, 7.729, 23.105], [4.329, 2.475, 23.386], [6.916, 7.72, 24.49], [1.072, 2.294, 17.124], [7.118, 5.754, 20.441], [1.665, 0.73, 24.495], [8.214, 5.964, 24.86], [9.58, 2.474, 23.389], [6.994, 2.847, 20.395], [5.768, 2.473, 24.914], [2.96, 9.481, 24.865], [9.632, 4.242, 19.174], [4.098, 2.442, 21.247], [8.426, 4.232, 20.78], [0.456, 9.314, 18.246], [0.403, 2.465, 18.972], [0.506, 5.809, 16.96], [5.787, 6.056, 17.557], [8.258, 0.945, 20.645], [2.916, 4.228, 22.901], [2.966, 5.98, 24.855], [2.963, 2.483, 24.863], [9.582, 5.974, 23.388], [1.622, 2.473, 20.676], [9.448, 7.514, 19.012], [4.124, 5.971, 21.271], [9.578, 9.476, 23.392], [6.914, 0.72, 24.492], [1.774, 4.277, 18.862], [5.772, 5.973, 24.911], [4.332, 5.976, 23.383], [9.472, 5.995, 21.298], [0.194, 4.224, 23.103], [1.596, 5.911, 20.786], [1.714, 9.4, 16.728], [1.67, 4.227, 24.49], [4.328, 9.477, 23.39], [5.767, 9.473, 24.918], [2.915, 0.734, 22.908], [1.548, 9.327, 21.013], [3.645, 0.612, 16.651], [7.606, 7.977, 17.316], [7.425, 1.01, 17.033], [9.367, 10.139, 11.592], [4.116, 7.671, 19.353], [4.333, 1.42, 12.873], [3.51, 7.617, 17.014], [6.326, 4.058, 15.963], [6.526, 0.502, 19.664], [8.082, 4.425, 11.846], [9.55, 6.552, 11.195], [6.034, 0.693, 14.81], [1.584, 7.641, 18.864], [1.687, 8.617, 14.259], [1.113, 0.483, 19.156], [10.267, 7.002, 13.544], [3.78, 7.722, 14.716], [8.408, 2.995, 15.893], [2.125, 4.199, 16.444], [5.858, 7.701, 13.678], [1.306, 6.58, 9.855], [10.34, 1.086, 15.469], [9.536, 5.108, 15.121]]}, "structure_after_r2SCAN": {"cell_angstrom": [10.5, 10.5, 30.0], "elements": "O O Si O O Si O O O O Si Si O Si O O Si Si Si O Si O O O Si Si O O O O Si Si O O O O Si O O O O O Si O Si Si O Si O O O O Si O O O O O O O O Si O Si Si Si O O Si O O O O O Hf O O O O O O Hf Hf Hf Hf O Hf Hf O O O O O O O Hf O Hf O O O O O O Hf O Hf Hf O O Hf O Hf O O O O O Hf Hf Hf O O Hf O O O Hf O O O Hf Hf O O Hf O O O O Hf Hf O O O Sr Sr Sr Sr O O Sr Sr O O Sr O O Sr O O O O Sr Sr O Sr Sr", "tags": "100111001101111001110010100101000110100000010100001100010110011111110101211221212111122111112222212112211222112221221111111122221112212212112222111111111111111111111111", "positions_angstrom": [[8.233, 8.184, 12.366], [4.109, 6.675, 7.208], [1.584, 4.051, 7.732], [6.556, 2.874, 13.164], [10.513, 4.131, 11.58], [1.348, 3.873, 12.529], [2.352, 7.379, 5.455], [8.678, 5.124, 7.349], [4.547, 3.108, 9.077], [8.877, 3.646, 9.464], [1.629, 8.667, 6.176], [9.176, 8.131, 13.723], [2.567, 10.291, 12.198], [1.334, 8.2, 9.374], [9.035, 1.929, 11.508], [1.655, 8.47, 7.802], [7.398, 9.168, 8.265], [3.366, 9.974, 10.816], [2.85, 1.27, 12.951], [6.266, 5.426, 13.498], [3.836, 0.393, 6.033], [2.869, 3.189, 7.264], [4.933, 9.502, 10.986], [0.127, 3.354, 7.568], [2.286, 5.356, 10.25], [7.943, 5.652, 5.985], [7.91, 9.407, 5.165], [2.668, 8.744, 10.107], [6.96, 10.434, 7.345], [3.277, 0.883, 10.016], [5.672, 6.67, 7.628], [6.789, 10.482, 5.724], [5.194, 10.15, 5.483], [1.961, 2.397, 12.176], [6.761, 0.44, 12.076], [5.534, 3.272, 6.39], [5.971, 1.363, 13.249], [0.074, 8.82, 5.688], [6.182, 8.06, 8.324], [6.534, 6.389, 6.297], [7.602, 4.289, 5.112], [2.514, 9.981, 5.782], [3.943, 3.288, 6.034], [7.492, 9.638, 9.835], [9.007, 8.393, 5.89], [6.254, 10.407, 10.648], [3.984, 0.674, 7.639], [2.973, 6.073, 6.202], [8.116, 2.613, 7.015], [3.692, 1.853, 5.28], [1.17, 4.048, 14.091], [1.73, 4.146, 9.338], [9.042, 3.619, 7.863], [3.614, 4.779, 5.38], [7.008, 1.477, 5.079], [2.29, 5.025, 11.824], [8.846, 6.849, 5.338], [3.808, 5.608, 9.834], [9.863, 9.612, 13.887], [8.65, 8.45, 7.489], [5.913, 5.393, 8.596], [4.386, 1.496, 9.009], [2.416, 1.06, 14.448], [9.123, 3.407, 11.084], [6.6, 4.318, 12.43], [5.022, 4.55, 9.668], [8.272, 7.499, 14.917], [5.674, 4.291, 11.09], [7.038, 2.917, 5.849], [10.464, 8.717, 9.957], [1.665, 5.462, 6.954], [5.828, 1.03, 9.582], [0.902, 6.27, 24.637], [9.398, 1.704, 18.67], [3.166, 4.496, 20.469], [8.542, 8.011, 22.628], [5.822, 1.016, 22.823], [4.768, 4.543, 19.107], [8.586, 2.759, 24.582], [4.438, 9.794, 20.984], [0.896, 2.77, 24.642], [5.482, 9.771, 19.19], [2.927, 7.998, 20.567], [0.768, 6.202, 18.779], [5.716, 6.384, 19.286], [0.895, 9.772, 24.643], [7.294, 4.51, 24.21], [8.675, 7.905, 20.445], [9.295, 9.834, 20.766], [5.584, 2.663, 17.216], [5.564, 9.641, 17.22], [6.964, 8.4, 19.493], [8.542, 4.508, 22.624], [8.586, 9.756, 24.588], [5.821, 4.515, 22.82], [2.044, 8.021, 24.214], [0.571, 1.018, 22.826], [2.817, 0.86, 20.551], [3.292, 8.027, 22.627], [4.171, 0.966, 18.965], [9.557, 10.064, 16.948], [8.542, 1.007, 22.63], [5.821, 8.018, 22.822], [9.783, 2.771, 21.012], [5.553, 2.601, 19.239], [0.569, 8.02, 22.827], [4.706, 2.766, 23.109], [7.292, 8.011, 24.213], [1.295, 2.595, 16.944], [7.454, 6.045, 20.167], [2.042, 1.02, 24.217], [8.591, 6.255, 24.583], [9.957, 2.765, 23.111], [7.316, 3.14, 20.088], [6.145, 2.764, 24.637], [3.337, 9.772, 24.587], [9.922, 4.556, 18.866], [4.464, 2.739, 20.972], [8.741, 4.522, 20.506], [0.638, 9.608, 18.069], [0.686, 2.749, 18.812], [1.076, 6.154, 16.774], [6.045, 6.37, 17.322], [8.558, 1.237, 20.36], [3.293, 4.518, 22.624], [3.342, 6.27, 24.578], [3.34, 2.773, 24.586], [9.959, 6.264, 23.111], [1.968, 2.757, 20.476], [9.719, 7.777, 18.708], [4.481, 6.256, 21.01], [9.955, 9.767, 23.114], [7.291, 1.01, 24.214], [2.07, 4.53, 18.675], [6.149, 6.264, 24.634], [4.709, 6.267, 23.105], [9.833, 6.282, 20.991], [0.571, 4.515, 22.826], [1.954, 6.194, 20.552], [1.895, 9.651, 16.558], [2.047, 4.518, 24.212], [4.705, 9.768, 23.112], [6.144, 9.763, 24.64], [3.292, 1.024, 22.63], [1.866, 9.641, 20.874], [3.935, 0.806, 16.422], [7.816, 8.291, 17.098], [7.649, 1.277, 16.798], [9.453, 10.216, 11.561], [4.394, 7.962, 19.11], [4.431, 1.527, 12.678], [3.619, 7.824, 16.861], [6.578, 4.416, 15.841], [6.826, 0.792, 19.36], [8.101, 4.515, 11.775], [9.561, 6.596, 11.144], [6.062, 0.716, 14.678], [1.818, 7.998, 18.736], [1.758, 8.722, 14.222], [1.372, 0.76, 18.968], [10.395, 7.073, 13.385], [3.868, 7.853, 14.559], [8.629, 3.241, 15.693], [2.574, 4.365, 16.319], [5.955, 7.837, 13.628], [1.34, 6.603, 9.818], [10.57, 1.382, 15.337], [9.897, 5.289, 15.218]]}, "run_times": ["melt and quench of 2 cells with the learned potential PET-MAD, 64 runs (168 atoms): 3,206 to 5,577 s each on 4 vCPUs (AMD EPYC, Intel Xeon).", "r²SCAN relaxation, 128 runs (168 atoms): 98 to 1,326 s each on 16 vCPUs (AMD EPYC, Intel Xeon).", "HSE06 single point, 4 runs (168 atoms): 426 to 1,154 s each on 16 vCPUs (AMD EPYC, Intel Xeon)."]}